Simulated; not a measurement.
{"formula": "Lu5Rh3", "space_group": "P6_3/mcm", "property": "plasma frequency and Fermi velocity", "method": {"name": "r²SCAN", "program": "The DFT code and BoltzTraP2 26.3.1", "known_error": "In our tests on 28 metals, its plasma frequencies missed the measured ones by 13% in the median and were mostly too high, most of all in the magnets Fe and FeSn, at 1.7 and 2.6 times the measured."}, "notes": ["BoltzTraP2 interpolated the bands from 360 irreducible k-points. The sums over the Fermi surface are at 300 K, without spin–orbit coupling. The plasma frequency is Drude's, unscreened. All electrons are taken to have one mean free path λ, which isn't calculated. Correlations that make electrons heavier are left out.", "These are the figures of the magnetic order that is given, and can change much with that order.", "The remaining notes are on the crystal's structure and ground state.", "A real form can lie above another if it is made at high pressure or temperature. DFT can also misrank two forms, as r²SCAN puts rutile above anatase, and hcp Co above bcc."], "caution": "The crystal's structure or ground state is in some doubt; see the notes after the results.", "structure": {"cell": {"a": 8.081, "c": 6.078}, "sites": [["Lu", "4d", "1/3", "2/3", 0], ["Lu", "6g", 0.2518, 0, 0.25], ["Rh", "6g", 0.6018, 0, 0.25]], "relaxed_in": "r²SCAN", "starting_structure": "a calculated one from the Materials Project"}, "values": {"plasma_frequency_eV": 2.55, "rms_fermi_velocity_1e5_m_per_s": 2.99, "resistivity_times_mean_free_path_1e-16_ohm_m2": 26.3, "lowest_plasma_frequency_eV": 2.46, "highest_plasma_frequency_eV": 2.73, "resistivity_times_mean_free_path_along_best_axis_1e-16_ohm_m2": 22.2, "resistivity_times_mean_free_path_along_worst_axis_1e-16_ohm_m2": 29.0, "spin_polarisation_of_current_percent": -16}, "ground_state": {"method": "r²SCAN", "program": "dft", "energy_above_hull_meV_per_atom": 26, "magnetic_order": "ferromagnetic", "kind_of_order_is_decided_in_this_method": false}, "notes_on_the_results": {"notes": ["The plasma frequency is 2.46 eV in the ab plane and 2.73 along c, with a root mean square of 2.55.", "The resistivity times λ is 29.0 × 10⁻¹⁶ Ω m² in the ab plane and 22.2 along c, with a harmonic mean of 26.3.", "The mean plasma frequency is 1.66 eV for the majority spin and 1.94 eV for the minority spin, which add in squares. In these sums the two spins have 0.34 and 0.26 states per eV and atom, with root-mean-square velocities of 2.59 and 3.43 × 10⁵ m/s. With one relaxation time, the current's spin polarisation is 16%, in favour of the minority spin.", "The remaining notes are on the crystal's structure and ground state.", "The crystal lies 26 meV per atom above another structure of this formula, one built by analogy in space group P4/ncc.", "The magnetic order is undecided, since the lowest states are too close to rank with confidence. DFT often gives a metal weak moments that the real one lacks, so this one's may not be real."]}, "run_times": {"this_property": ["r²SCAN single point with band energies, 11 runs (16 atoms, 288 k-points, spin-polarised): from 48 s (bands at 35 k-points) to 2.1 min (bands at 160 k-points) on 16 vCPUs (AMD EPYC), summing to 16 min.", "BoltzTraP2, band interpolation and Boltzmann transport, 4 runs (16 atoms): from 3 s (17 bands, 35 irreducible k-points) to 4 s (17 bands, 360 irreducible k-points) on 4 vCPUs (Intel Xeon), summing to 14 s.", "Together these used 4.2 vCPU-hours."]}}